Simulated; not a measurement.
{"formula": "PbTi2O6", "space_group": "C2/m", "property": "point defect", "of": {"defect": "Ti on Pb's site"}, "method": {"name": "HSE06 supercell at one k-point, with the atoms held where r²SCAN left them after a search in PBEsol, and corrected for its size", "program": "VASP 6.6.1, with our DFT code for the band gap and the permittivities, and pydefect 0.10.1 for the correction"}, "notes": ["Charges from +4 to −2 were calculated, in a supercell of 72 atoms whose images lie 9.8 Å apart. There, at one mean-value k-point, away from Γ, VASP relaxed 26 defect structures with PBEsol, and then, with r²SCAN, the best at each charge that the defect held. A relaxation stops, often at its first step in the second functional, once it is predicted to gain under 4 meV more in the first or 8 meV in the second, and that gain is counted. One that runs out of steps may have up to 50 meV left. The size correction (after Kumagai and Oba) uses a static permittivity of 19 to 50 by axis.", "Where Ti has a partly filled d or f shell, its levels are less sure, since its structures and spins come from semilocal functionals, and a hybrid too can misplace such a shell.", "Each charge's spin was chosen at a k-point that splits degenerate levels, and in PBEsol unless another came close there, so a higher one may be the true one. An electron that might trap itself beside it wasn't sought. This Ti has no valence electron left to give once the defect's charge is 0, so at +4 the further holes are on the host's atoms. Only the nearest neighbours are listed, so longer bonds may be left out.", "The remaining notes are on the crystal's structure and ground state.", "The gap in r²SCAN is typically 20 to 30% too narrow, by our tests."], "caution": "Some of these results are doubtful; see the notes after them.", "values": {"host_band_gap_eV": 2.22, "stable_charges": null, "transition_levels": [{"charges": "+4/0", "above_valence_band_eV": null, "below_conduction_band_eV": null}, {"charges": "0/-2", "above_valence_band_eV": null, "below_conduction_band_eV": null}]}, "structure": {"cell": {"a": 9.827, "b": 3.657, "c": 6.711, "beta": 115.84}, "sites": [["Pb", "2a", 0, 0, 0], ["Ti", "4i", 0.177, 0, 0.6155], ["O", "4i", 0.0156, 0, 0.6932], ["O", "4i", 0.2899, 0, 0.4145], ["O", "4i", 0.3484, 0, 0.8946]], "relaxed_in": "r²SCAN", "starting_structure": "a calculated one, made by putting other elements into a structure from the Materials Project or the Crystallography Open Database and relaxing it with the learned potential PET-OMat"}, "ground_state": {"method": "r²SCAN", "program": "our DFT code", "energy_above_hull_meV_per_atom": 17, "magnetic_order": "none"}, "notes_on_the_results": {"notes": ["VASP then ran HSE06 on seven of the defect's structures and on the perfect cell, with the atoms held. Those are the states that were stable in r²SCAN or might become so, with any other spin that lay lowest in PBEsol but that neither of the two could hold, and the hybrid hasn't tested any other charge. The valence-band top is the perfect cell's highest level, moved by r²SCAN's step from its k-point to the true top, and the gap of 2.2 eV is HSE06's by our DFT code. These values leave out spin–orbit coupling, which widens the ground state's gap by 0.02 eV.", "As the Fermi level rises through the gap, the defect's charge seems to go from +4 to 0, then −2. (+4/0) isn't settled: at a charge of +3, its electron might trap itself in so polar a crystal, and no distortion that would trap it was calculated. The charge of 0 may not be stable at all, since the state at a charge of +2 may lie lower. (0/−2) isn't settled, and came out 1.88 eV above the valence-band top and 0.35 eV below the conduction-band bottom. It takes more than one electron at once (negative U), and there the charge −1 lies 0.34 eV higher.", "Counting from the valence-band top, the study from r²SCAN's energies, in the same gap, has (+4/0) unsettled at 1.21 eV; (0/−2) at 1.85 eV.", "At a charge of 0, it has 5 O at 1.90 to 2.15 Å, where Pb had 6 O at 2.13 to 2.27 Å (of which 2 O are now 2.69 Å away), and lies 0.6 Å off the site. At a charge of −2, it has 6 O at 1.91 to 2.09 Å, where Pb had 6 O at 2.13 to 2.27 Å. At a charge of +4, it has 5 O at 1.85 to 2.02 Å, where Pb had 6 O at 2.13 to 2.27 Å (of which 2 O are now 3.84 Å away), and lies 0.7 Å off the site, and 2 O atoms have moved 1.2 Å away from the defect's site, and two O have formed a bond of 1.47 Å.", "At a charge of +4, HSE06 leaves a force of 0.9 eV/Å, net of any in the perfect cell, on an atom, so that state might gain up to some tenths of an eV by relaxing.", "These further numbers aren't settled. By HSE06's own states, at +4, +3, +2, +1, 0, −1 and −2, the metastable (+3/+2) lies 1.09 eV above the valence-band top, (+4/0) lies 0.82 eV below the conduction-band bottom and (+4/+3) lies 1.11 eV inside the conduction band."], "on_the_method": {"known_error": "This sort of defect wasn't checked systematically, but donors' levels deeper than 0.1 eV were 0.3 eV from measured ones on average, and anion vacancies' 0.5 eV."}}, "run_times": {"this_property": ["Our DFT code, r²SCAN single point (9 atoms, 100 k-points): 9 s on 4 vCPUs (Intel Xeon Platinum 8488C).", "Our DFT code, HSE06 single point with band energies (9 atoms, 144 k-points, bands at 1 k-point): 53 s on 16 vCPUs (AMD EPYC).", "Our DFT code, r²SCAN single point with band energies (9 atoms, 225 k-points, bands at 4 k-points): 12 s on 4 vCPUs (AMD EPYC).", "Our DFT code, r²SCAN DFPT Γ-point phonons, permittivity and Born charges with their ground state (9 atoms, 144 k-points, further k-points of its own for the field's response): 31 s on 16 vCPUs (AMD EPYC).", "pydefect, finite-size charge corrections, 35 runs: 2 to 4 s each on 4 vCPUs, summing to 82 s.", "Its runs, timed or not, include those on the perfect crystal, and the semilocal search for the defect's structures."]}}